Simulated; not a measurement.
{"formula": "Co3NiN", "space_group": "Pm-3m", "property": "optical response and colour of a metal", "method": {"name": "r²SCAN", "program": "dft", "known_error": "In our tests on 21 metals, its reflectance near 633 nm missed the measured one by 4 percentage points in the median, but by 19 to 28 in copper, TiN and AuAl₂, and in an earlier test by 38 in VN."}, "notes": ["The spectrum is that of independent particles, without local fields or spin–orbit coupling. The free electrons' damping isn't calculated, but taken as 0.1 eV. The transitions between bands are smeared by 0.1 eV, and their lifetimes, which would smooth peaks and dips, are left out.", "A reflectance is a flat surface's at normal incidence, and the colour is that of its mirror reflection in daylight. They and ε are means over polarisations. The film is free-standing and has that mean ε, and the sunlight is AM1.5G. The sphere is far smaller than the wavelength, and a value for a range is a mean over photon energy.", "These are the figures of the magnetic order that is given, and can change much with that order. The plasma energy and colour can be far off if the moments are false.", "The lowest plasmon is taken as the first energy at which ε₁ rises through zero with an ε₂ under 2, or under 5 if that zero is sharp. The strongest peak of energy loss can lie far higher. Over 8 eV ε₁ often grazes zero, so the plasmon can be many eV wide, and another zero could have counted. Its energy hasn't been tested against measurement.", "The remaining notes are on the crystal's structure and ground state.", "r²SCAN can give a metal moments that are too large, or that the real one lacks, and can choose the wrong order."], "values": {"unscreened_plasma_energy_of_free_electrons_eV": 3.49, "lowest_plasmon_eV": 12.86, "interband_onset_eV": null, "reflectance_percent": {"450 nm": 49, "550 nm": 50, "633 nm": 54, "650 nm": 54}, "permittivity_at_633_nm": {"ε1": -0.08, "ε2": 20}, "interband_ε2": {"0.5 eV": 42, "0.75 eV": 38, "1 eV": 37, "1.25 eV": 27, "1.5 eV": 23, "2 eV": 18, "3 eV": 12, "5 eV": 8.6}, "plasmonic_quality_−ε1/ε2_at_633_nm": 0.0, "colour_CIELAB": {"L*": 76, "a*": 0, "b*": 2, "C*": 2}, "sunlight_absorbed_by_an_opaque_piece_percent": 45, "daylight_through_a_10_nm_film_percent": 25, "absorption_of_a_small_sphere_in_water_um2_per_um3": {"400 to 700 nm": 16, "700 to 1350 nm": 5.5}, "mean_interband_ε2_from_800_to_2500_nm": 33}, "structure": {"cell": {"a": 3.702}, "sites": [["Co", "3c", 0, 0.5, 0.5], ["Ni", "1a", 0, 0, 0], ["N", "1b", 0.5, 0.5, 0.5]], "relaxed_in": "r²SCAN", "starting_structure": "a calculated one from the Alexandria database"}, "ground_state": {"method": "r²SCAN", "program": "dft", "energy_above_hull_meV_per_atom": 97, "magnetic_order": "ferromagnetic"}, "notes_on_the_results": {"notes": ["The mean ε₁ first rises through zero at 0.71 eV, but with an ε₂ of 42 that is too damped to count as a plasmon. The lowest zero that is sharp, or has little loss, is the plasmon at 12.86 eV.", "Up to 8 eV, the mean ε₂ of the transitions between bands has a local peak of 6.5 at 6.8 eV. It is already over 1 at 0.3 eV, the lowest energy that is looked at, so no onset is given. A clear window, in which it stays under 1 just above the plasmon, is looked for only where the plasmon lies under 5 eV.", "The absorption of a small sphere of it in water has no strong, clear peak between 0.5 and 5 eV, but rises to 60 μm² per μm³ by 5 eV. The sphere's plasmon needs ε₁ near −3.5 and a small ε₂."]}, "run_times": {"this_property": ["r²SCAN single point with independent-particle optics (5 atoms, 13×13×13 k-mesh, 78 bands, k·p interpolation between the k-points, spin-polarised): 75 s on 4 vCPUs (Intel Xeon)."]}}